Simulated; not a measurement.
{"formula": "Cr2XeF10", "space_group": "P-1", "property": "effective masses", "method": {"name": "r²SCAN+U+rVV10 without spin–orbit coupling or phonons, as the bare bands' conductivity masses, averaged over each edge's carriers at 300 K", "program": "The DFT code and BoltzTraP2 26.3.1"}, "notes": ["A carrier's mass is the harmonic mean over directions.", "The distance to the next band is the least at one k-point, among the states within 0.1 eV of the edge.", "A density-of-states mass is that of one band with both spins which would hold as many carriers.", "The moments are held in their order, which a real crystal may have lost at 300 K. Another order, even of nearly the same energy, can halve or double a heavy mass.", "Values are capped at 50 mₑ. A heavier mass is only rough, and the interpolation's noise can make it far too light.", "These masses can depend strongly on the U, and with the same U two codes differed by a quarter in one of our tests. Real carriers in such a crystal may hop as small polarons, which are left out.", "Coordinates of k are in the reciprocal axes of the conventional cell.", "The remaining notes are on the crystal's structure and ground state.", "In our tests on five chlorides and bromides, the gap in r²SCAN with a U was up to 1.5 eV too narrow. We have tested no fluoride, whose gap may be several eV too narrow.", "r²SCAN+U+rVV10 can choose the wrong magnetic order, or give one to a crystal that really has none."], "caution": "Some of these results are doubtful; see the notes after them.", "structure": {"cell": {"a": 8.356, "b": 9.118, "c": 10.274, "alpha": 77.2, "beta": 81.11, "gamma": 87.84}, "sites": [["Cr", "2i", 0.0856, 0.3406, 0.2085], ["Cr", "2i", 0.1039, 0.7443, 0.0608], ["Cr", "2i", 0.2143, 0.2522, 0.5241], ["Cr", "2i", 0.2899, 0.0802, 0.8749], ["Xe", "2i", 0.2999, 0.8784, 0.4301], ["Xe", "2i", 0.4223, 0.4843, 0.7745], ["F", "2i", 0.0554, 0.6496, 0.926], ["F", "2i", 0.0611, 0.5635, 0.1845], ["F", "2i", 0.0674, 0.1275, 0.5109], ["F", "2i", 0.0895, 0.654, 0.6744], ["F", "2i", 0.0946, 0.3886, 0.5781], ["F", "2i", 0.1066, 0.1494, 0.2291], ["F", "2i", 0.1036, 0.8394, 0.1871], ["F", "2i", 0.1306, 0.2233, 0.9204], ["F", "2i", 0.1291, 0.9287, 0.9263], ["F", "2i", 0.2213, 0.3493, 0.3395], ["F", "2i", 0.2154, 0.1389, 0.7056], ["F", "2i", 0.2541, 0.3927, 0.0827], ["F", "2i", 0.262, 0.6787, 0.4023], ["F", "2i", 0.3068, 0.7059, 0.0277], ["F", "2i", 0.3375, 0.0457, 0.0348], ["F", "2i", 0.3617, 0.0925, 0.4596], ["F", "2i", 0.405, 0.3306, 0.5222], ["F", "2i", 0.4259, 0.9627, 0.806], ["F", "2i", 0.4099, 0.7003, 0.7382], ["F", "2i", 0.4452, 0.2393, 0.8161]], "relaxed_in": "r²SCAN+U+rVV10 (U = 1 eV on Cr)", "starting_structure": "a calculated one from the Materials Project"}, "values": {"electron_mass_mₑ": "over 50", "electron_masses_by_direction_mₑ": {"along a": 48, "at 20° from c": "over 50", "at 18° from the normal to the ac plane": "over 50"}, "electron_mass_within_layers_mₑ": "over 50", "electron_density_of_states_mass_mₑ": 12, "effective_density_of_conduction_states_at_300_K_per_cm3": 1e+21, "conduction_bottom_at": "zone-boundary point k = (0, 0, 0.5)", "distance_to_the_next_conduction_band_of_its_spin_eV": 0.02, "distance_to_the_conduction_bottom_of_the_other_spin_eV": 0.77, "hole_mass_mₑ": "over 50", "hole_masses_by_direction_mₑ": {"at 14° from a": 34, "at 16° from b": "over 50", "normal to the ab plane": "over 50"}, "hole_mass_within_layers_mₑ": "over 50", "hole_density_of_states_mass_mₑ": 19, "effective_density_of_valence_states_at_300_K_per_cm3": 2.1e+21, "valence_top_at": "zone-boundary point k = (0.5, 0.5, 0)", "distance_to_the_next_valence_band_of_its_spin_eV": 0.0, "distance_to_the_valence_top_of_the_other_spin_eV": 0.01}, "ground_state": {"method": "r²SCAN+U+rVV10", "program": "dft", "energy_above_hull_meV_per_atom": 3, "magnetic_order": "ferrimagnetic", "kind_of_order_is_decided_in_this_method": false}, "notes_on_the_results": {"notes": ["Electrons, whose edge lies at the zone-boundary point k = (0, 0, 0.5): 47.9 mₑ along a, 2800 at 20° from c and 4100 at 18° from the normal to the ac plane, with a harmonic mean of 140. Within the layers the mass runs from 1200 mₑ along c to 3900 normal to the ac plane, with a harmonic mean of 1800. Their density-of-states mass, that of one band with both spins which would hold as many carriers as all their valleys do, is 11.7 mₑ. At the edge's own wavevector, the next band of its spin lies 0.05 eV higher. Among the states within 0.1 eV of the edge, that vertical distance falls to about 0.02 eV. The other spin's edge lies about 0.77 eV higher.", "Holes, whose edge lies at the zone-boundary point k = (0.5, 0.5, 0): 33.5 mₑ at 14° from a, 200 at 16° from b and 3100 normal to the ab plane, with a harmonic mean of 85. Within the layers the mass runs from 140 mₑ at 9° from b to 1300 at 13° from the normal to the ab plane, with a harmonic mean of 250. Their density-of-states mass, that of one band with both spins which would hold as many carriers as all their valleys do, is 19.3 mₑ. At the edge's own wavevector, the next band of its spin lies 0.01 eV lower. Among the states within 0.1 eV of the edge, that vertical distance falls to zero. The other spin's edge lies about 0.01 eV lower.", "HSE06 puts the valence top at zone-boundary point k = (0, 0, 0.5), so the holes' masses may differ from these.", "The gap of these bands, 0.87 eV, is well under HSE06's, 2.65, but HSE06 can overstate the gaps of such compounds, so either may be the nearer.", "The remaining notes are on the crystal's structure and ground state.", "The magnetic order is undecided, since the lowest states are too close to rank with confidence."], "on_the_method": {"known_error": "We have no test on magnets or on bands as narrow as its electrons' and holes', whose masses depend strongly on the functional and the U, and whose real carriers often hop as small polarons."}}, "run_times": {"this_property": ["r²SCAN+U+rVV10 single point with band energies, 6 runs (52 atoms, 48 k-points, spin-polarised): from 76 s (bands at 40 k-points) to 6.7 min (bands at 160 k-points) on 16 vCPUs, summing to 27 min.", "BoltzTraP2, band interpolation and Boltzmann transport (52 atoms, 14 bands, 38 irreducible k-points): 3 s on 4 vCPUs (Intel Xeon).", "Together these used 7.2 vCPU-hours."]}}